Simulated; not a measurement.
{"material": "amorphous Ge₄₄As₂₁Se₃₅", "family": "infrared chalcogenide glasses", "design": {"base": "Ge", "second": "Se", "second_percent": 35, "third": "As", "third_percent": 21, "fourth": null, "fourth_percent": 0}, "nominal_atomic_percent": {"As": 21.0, "Ge": 44.0, "Se": 35.0}, "method": "One cell of this glass, which learned potentials quenched from the melt and DFT then relaxed. One cell's values scatter about the glass's. The melts were cooled under a load, which was chosen to bring six trial glasses near their measured densities. So fast a quench leaves more disorder than a real glass has, and the composition may really crystallise or unmix. VASP then calculated the cells in r²SCAN+rVV10 at one k-point, without spin. A cell counts as relaxed if no force is over 0.15 eV/Å. A learned potential proposes how the ions follow a strain or a field, and directions in which it slides are pinned. That can leave one cell's modulus a fifth too high. The moduli are Voigt's averages, an upper bound. Neighbours are counted within 0.4 Å of the sum of their covalent radii but not across four-membered rings, and their means are over the atoms. The mean bond length averages each kind of bond's median. The formation energy is from the elements' crystals and molecules, whose runs had their own cutoff and k-meshes, with no correction. The electrons' responses are plain r²SCAN's. The spectrum is of independent electrons on a finer mesh, with the empty bands raised by HSE06's shift. Tauc's line is fitted where α is 100,000 to 400,000 per cm. The index is at 1550 nm, from that spectrum alone. The index leaves out the defects' absorption, below the Tauc gap or under 0.25 eV in r²SCAN. A nearly gapless cell's index can be a fifth from the others'.", "check_against_measurements": {"summary": "Against measurements on chalcogenide films and glasses, this method's mean error, and its root-mean-square error in a change, were: density 3% low and 4% (32 cases, and 1 with no value); Young's modulus 14% low and 20% (32 cases); index 7% high and 11% (18 cases); dielectric constant κ 4% high and 24% (8 cases, and 2 with no value); Tauc gap 22% low and 29% (27 cases). Over amorphous materials of all sorts, they were 1% high and 2% for 50 bond lengths, and 1% high and 13% for 53 coordination numbers. Between like materials the Tauc gap did no better than predicting no change. There were too few cases to judge dielectric constant κ. No formation energy or thermal conductivity was compared.", "properties": {"density": {"bar": "met", "least_change_taken_as_resolved": "10%"}, "Young's modulus": {"bar": "missed, with an error in a change of 20%, against a bar of 13% and 44% for predicting no change", "least_change_taken_as_resolved": "22%"}, "refractive index": {"bar": "missed, with an error in a change of 11%, against a bar of 3.5% and 22% for predicting no change", "least_change_taken_as_resolved": "13%"}, "mean bond length": {"bar": "missed, with an error in a change of 2.7% among films, against a bar of 2% and 22% for predicting no change", "least_change_taken_as_resolved": "4%"}, "mean coordination number": {"bar": "missed, with an error in a change of 13% (15% among films), against a bar of 10% and 69% for predicting no change", "least_change_taken_as_resolved": "17%"}}, "failed": {"Tauc gap, between like materials": "an error in a change of 29%, against a bar of 9% and 24% for predicting no change"}}, "atoms_in_the_cell": {"As": 22, "Ge": 45, "Se": 36}, "density_g_per_cm3": 4.735, "youngs_modulus_gpa": 36.965, "mean_coordination": 3.107, "mean_bond_length_angstrom": 2.46, "formation_energy_ev_per_atom": -0.026, "refractive_index": 4.155, "tauc_gap_ev": 0.529, "bulk_modulus_gpa": 28.09, "shear_modulus_gpa": 14.432, "hse06_gap_between_levels_at_gamma_ev": 0.515, "failures": ["It gave no response to a field. Its gap in r²SCAN is under 0.25 eV, which is too narrow for a finite field."], "structure_from_the_learned_potential": {"cubic_cell_side_angstrom": 13.948, "positions_angstrom": {"As": [[5.179, 7.247, 4.332], [5.969, 8.452, 7.835], [7.973, 10.585, 4.833], [8.624, 4.915, 13.614], [2.937, 6.191, 4.134], [0.989, 4.254, 7.568], [0.03, 1.607, 10.063], [4.283, 3.237, 8.553], [1.345, 10.668, 10.145], [4.146, 5.645, 7.921], [3.656, 9.819, 10.236], [10.276, 11.955, 7.181], [6.142, 6.28, 6.686], [1.743, 8.716, 1.884], [10.861, 4.76, 0.856], [4.213, 11.151, 12.26], [13.192, 13.227, 10.01], [11.363, 7.053, 1.632], [8.376, 8.467, 1.166], [9.065, 10.721, 8.9], [1.83, 13.539, 7.302], [9.511, 7.579, 3.15]], "Ge": [[12.718, 6.073, 3.395], [7.178, 4.562, 11.305], [12.801, 5.351, 6.893], [0.583, 1.774, 7.647], [10.183, 9.841, 3.992], [1.701, 10.703, 7.249], [7.165, 10.268, 2.392], [7.671, 0.671, 8.772], [11.549, 13.772, 8.284], [7.655, 2.701, 0.229], [2.206, 13.474, 4.824], [12.591, 7.954, 7.258], [2.33, 1.498, 10.99], [11.655, 10.088, 6.098], [9.401, 5.507, 8.162], [1.5, 12.089, 12.503], [8.353, 12.731, 13.026], [2.167, 1.63, 13.514], [2.916, 4.679, 6.062], [4.124, 13.755, 8.027], [7.047, 6.395, 0.91], [11.674, 13.806, 12.025], [3.85, 2.693, 4.953], [4.935, 7.281, 13.879], [1.573, 9.735, 13.569], [8.501, 12.149, 1.51], [3.506, 8.726, 12.401], [0.629, 11.876, 3.634], [6.693, 2.987, 9.275], [0.015, 8.664, 10.575], [6.587, 11.462, 11.672], [13.788, 6.523, 12.915], [4.959, 3.274, 2.854], [5.158, 0.81, 6.021], [1.304, 6.46, 0.971], [4.204, 8.386, 2.06], [3.841, 3.171, 0.644], [6.265, 5.375, 3.033], [9.122, 12.973, 4.957], [7.092, 12.203, 9.322], [8.14, 9.295, 7.069], [1.746, 8.015, 5.235], [0.012, 0.008, 1.062], [7.195, 2.308, 2.572], [6.85, 7.741, 10.045]], "Se": [[10.146, 11.841, 11.782], [4.256, 0.188, 10.382], [12.458, 1.209, 6.568], [8.256, 4.127, 3.755], [3.0, 9.96, 5.071], [1.188, 8.11, 7.593], [13.218, 8.895, 12.945], [7.85, 3.886, 7.351], [9.631, 7.358, 6.63], [11.463, 4.462, 8.651], [13.056, 12.267, 13.601], [0.985, 6.475, 10.835], [1.83, 1.791, 4.13], [5.331, 6.158, 10.959], [5.288, 11.653, 7.845], [0.47, 4.758, 2.397], [13.115, 13.925, 3.201], [3.232, 5.449, 13.798], [13.566, 11.549, 5.947], [13.453, 8.156, 4.328], [8.883, 6.381, 10.314], [7.577, 9.249, 11.779], [10.671, 11.456, 2.237], [7.372, 13.851, 2.853], [9.904, 1.171, 9.413], [11.859, 8.499, 9.539], [3.16, 3.718, 10.612], [5.565, 2.726, 12.989], [4.916, 10.679, 1.882], [8.801, 1.183, 12.764], [4.552, 13.045, 4.517], [11.692, 4.583, 4.907], [7.603, 0.711, 6.276], [11.939, 5.074, 12.64], [13.812, 2.09, 13.884], [2.418, 13.594, 0.914]]}}, "structure_relaxed_by_dft": {"cubic_cell_side_angstrom": 13.961, "positions_angstrom": {"As": [[5.414, 7.145, 4.606], [6.181, 8.455, 7.754], [7.818, 10.584, 4.813], [8.594, 4.996, 13.65], [3.151, 6.188, 4.121], [1.128, 4.322, 7.592], [0.039, 1.67, 10.08], [4.503, 3.202, 8.533], [1.296, 10.587, 10.045], [4.265, 5.576, 7.855], [3.643, 9.818, 10.137], [10.265, 11.959, 7.196], [6.358, 6.192, 6.711], [1.375, 8.862, 1.733], [10.78, 4.716, 1.027], [4.19, 11.156, 12.187], [13.271, 13.271, 10.035], [11.322, 7.017, 1.759], [8.333, 8.493, 1.209], [9.168, 10.731, 9.027], [1.793, 13.508, 7.331], [9.431, 7.583, 3.24]], "Ge": [[12.739, 6.028, 3.481], [7.092, 4.693, 11.363], [12.906, 5.371, 6.956], [0.64, 1.795, 7.666], [10.03, 9.877, 3.996], [1.676, 10.61, 7.272], [7.044, 10.338, 2.358], [7.723, 0.644, 8.837], [11.61, 13.765, 8.288], [7.602, 2.768, 0.126], [2.209, 13.423, 4.854], [12.274, 7.905, 7.153], [2.353, 1.612, 10.99], [11.555, 10.119, 6.045], [9.648, 5.4, 8.352], [1.401, 12.052, 12.425], [8.335, 12.891, 12.974], [2.148, 1.727, 13.527], [2.999, 4.631, 6.009], [4.099, 13.743, 8.051], [6.925, 6.477, 0.908], [11.696, 13.87, 12.003], [3.854, 2.615, 4.92], [4.708, 7.531, 0.33], [1.553, 9.721, 13.423], [8.4, 12.169, 1.426], [3.574, 8.721, 12.358], [0.648, 11.827, 3.591], [6.885, 3.015, 9.356], [13.929, 8.56, 10.451], [6.572, 11.496, 11.654], [13.689, 6.493, 12.936], [5.017, 3.331, 2.869], [5.147, 0.784, 6.058], [1.217, 6.526, 0.955], [3.828, 8.697, 2.486], [3.78, 3.268, 0.709], [6.384, 5.393, 3.084], [9.041, 12.936, 4.924], [7.168, 12.203, 9.331], [8.408, 9.308, 7.071], [1.86, 7.934, 5.277], [0.017, 13.939, 1.024], [7.208, 2.267, 2.458], [6.897, 7.783, 9.987]], "Se": [[10.121, 11.956, 11.738], [4.185, 0.145, 10.408], [12.508, 1.249, 6.596], [8.289, 4.016, 3.751], [3.045, 9.911, 4.975], [1.304, 8.074, 7.608], [13.182, 8.904, 12.78], [8.24, 3.732, 7.474], [9.793, 7.173, 6.712], [11.774, 4.527, 8.9], [12.997, 12.26, 13.614], [0.843, 6.341, 10.834], [1.82, 1.708, 4.07], [5.285, 6.289, 10.844], [5.36, 11.687, 7.831], [0.532, 4.809, 2.46], [13.171, 13.906, 3.192], [3.185, 5.532, 13.814], [13.522, 11.497, 5.868], [13.544, 8.078, 4.383], [8.903, 6.378, 10.424], [7.671, 9.325, 11.682], [10.576, 11.513, 2.301], [7.288, 13.87, 2.872], [9.982, 1.151, 9.433], [11.783, 8.541, 9.459], [3.245, 3.776, 10.519], [5.428, 2.667, 13.055], [4.83, 10.809, 1.677], [8.654, 1.35, 12.512], [4.557, 13.016, 4.537], [11.806, 4.468, 4.997], [7.591, 0.714, 6.317], [11.855, 5.015, 12.777], [13.792, 2.108, 13.956], [2.427, 13.589, 0.729]]}}, "run_times": ["melt and quench on a learned NEP in LAMMPS, and an anneal on PET-MAD-S 1.6, 6 runs (97 to 103 atoms): 1,204 to 1,380 s each on 4 vCPUs (AMD EPYC).", "r²SCAN+rVV10 relaxation in VASP, 6 runs (97 to 103 atoms): 584 to 1,881 s each on 16 vCPUs (AMD EPYC, Intel Xeon).", "r²SCAN response to a field in VASP, 3 runs (97 to 103 atoms): 1,419 to 3,428 s each on 16 vCPUs (AMD EPYC).", "r²SCAN+rVV10 force constants in VASP, 3 runs (97 to 103 atoms): 462 to 788 s each on 16 vCPUs (AMD EPYC).", "r²SCAN+rVV10 elastic constants in VASP, 6 runs (97 to 103 atoms): 739 to 1,298 s each on 16 vCPUs (AMD EPYC).", "HSE06 levels in VASP, 4 runs (97 to 103 atoms): 108 to 204 s each on 16 vCPUs (AMD EPYC, Intel Xeon).", "r²SCAN optical spectrum in VASP, 4 runs (97 to 103 atoms): 313 to 498 s each on 16 vCPUs (AMD EPYC, Intel Xeon).", "r²SCAN response to a field in VASP, with no result: 144 s on 16 vCPUs (AMD EPYC)."]}